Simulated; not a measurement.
{"formula": "YRu2Si2", "space_group": "I4/mmm", "property": "electron–phonon coupling and superconductivity", "method": {"name": "Harmonic phonons and their coupling to the electrons by linear response in r²SCAN, without spin–orbit coupling, and then the isotropic Eliashberg equations, with an assumed μ* of 0.13, the conventional value (arXiv:cond-mat/9604124), which we take at the phonons' root mean square energy", "program": "dft", "known_error": "In our tests on 39 superconductors it gave 0.3 to 5.5 times the measured transition temperature, and typically 1.3 times, on 20 its λ was typically 1.5 times the value inferred from experiment, and a few metals that hardly superconduct, or don't, got transitions of up to 12 K."}, "notes": ["The mesh of phonons stands for a supercell 12 Å wide. The electrons' smearing of 0.4 eV, with which the phonons were calculated, can hide a weak charge-density wave. For the sums over the Fermi surface, the phonons and their coupling were interpolated onto a much denser mesh.", "A transition temperature of zero means that none was found down to 0.1 K."], "caution": "Some of these results are doubtful; see the notes after them.", "values": {"electron_phonon_coupling_lambda": 0.29, "lambda_by_the_element_that_moves": {"Y": 0.08, "Ru": 0.13, "Si": 0.08}, "three_lowest_branches_share_of_lambda_percent": 31, "most_strongly_coupled_share_of_the_zone_that_gives_half_of_lambda_percent": 44, "superconducting_temperature_K": 0.0, "superconducting_temperature_at_other_mu_star_K": {"0.10": 0, "0.16": 0}, "superconducting_temperature_anisotropic_K": 0.0, "sommerfeld_coefficient_with_phonon_enhancement_mJ_per_K2_per_mol_of_formula_units": 6.2, "states_of_both_spins_at_fermi_level_per_eV_per_atom": 0.41, "plasma_energy_eV": 4.7, "root_mean_square_fermi_speed_1e6_m_per_s": 0.58, "coupling_weighted_logarithmic_mean_phonon_energy_meV": 21, "coupling_weighted_root_mean_square_phonon_energy_meV": 27, "lambda_times_mean_square_phonon_energy_meV2": 210, "phonon_energy_below_which_half_of_lambda_lies_meV": 18, "highest_phonon_energy_meV": 50}, "structure": {"cell": {"a": 4.166, "c": 9.533}, "sites": [["Y", "2a", 0, 0, 0], ["Ru", "4d", 0, 0.5, 0.25], ["Si", "4e", 0, 0, 0.367]], "relaxed_in": "r²SCAN", "starting_structure": "a calculated one from the Materials Project"}, "ground_state": {"method": "r²SCAN", "program": "dft", "energy_above_hull_meV_per_atom": 0, "magnetic_order": "none"}, "notes_on_the_results": {"notes": ["With an eighth of the points on the mesh for the Fermi surface, λ comes out 4% higher. The full mesh's density of states is within 3% of the converged one. The phonons' own mesh wasn't refined. At q = (0.5, 0, 0.5) in the reciprocal axes of the cell that is given, where a distortion would double the primitive cell, the phonons are merely interpolated, so an instability there could be missed."]}, "run_times": {"this_property": ["r²SCAN single point, 2 runs (5 atoms): 6 s (128 k-points) and 10 s (1,152 k-points) on 4 vCPUs (AMD EPYC).", "r²SCAN relaxation (5 atoms, 512 k-points, 3 steps): 9 s on 4 vCPUs (AMD EPYC).", "r²SCAN DFPT electron–phonon coupling with its ground state, Boltzmann resistivity and Eliashberg equations (5 atoms, 432 k-points, 16-point q-mesh, 16,000-point fine k- and q-mesh): 37 min on 16 vCPUs (AMD EPYC).", "Together these used 10 vCPU-hours."]}}